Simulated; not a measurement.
{"step": "Al(CH3)2Cl* → Al(CH3)2* + Cl*", "covered_by": "O*, 18 in the cell, or 16.7 a nm²", "face": "RuAl(100)", "about": "Part of a network of reactions for the thermal atomic layer deposition of RuAl on itself. The slab was cut from the crystal at rev-vdW-DF2's lattice (a = 2.993 Å), and is 8.8 Å thick, with its lowest 57% of atoms held and Al outermost. In rev-vdW-DF2 it had the lowest surface energy of 8 endings of 5 low-index faces that aren't polar, each in its smallest cell, at chemical potentials midway between those of the film's equilibria with its two neighbouring solids. In rev-vdW-DF2's tests of this slab with Cl, CO and an adatom, a finer k-mesh than the energies' moved an energy of adsorption by up to 0.02 eV (0.9%), a wider cell (where the site was the same) by 0.02 eV (0.9%), and more held layers by 0.02 eV (1.2%), where the percentages are of those energies' mean size.", "method": "Plane-wave PAW DFT in our DFT code. rev-vdW-DF2 made the structures and vibrations, from starts that learned potentials proposed, and r²SCAN+rVV10, optB88-vdW and RPBE are single points on those structures. optB88-vdW is close kin to rev-vdW-DF2, so their agreement shows little. RPBE has no dispersion, so it binds large fragments too weakly, to the slab and to each other. A star marks what is adsorbed. Energies are electronic, with no zero-point energy unless they say so. PET-MAD ran with D3 dispersion. The slab is Al48Ru36, with its lowest 48 atoms held, in a cell of 1.07 nm² by 27.5 Å, with a dipole correction. Its k-mesh is 2×2 shifted for structures and 3×3 for energies, which are extrapolated from a Gaussian smearing of 0.2 eV. Each energy had a search for lower electronic states. rev-vdW-DF2's also tested for a magnet, and the other methods have spin only where it found one. In a bond or a structure the slab's atoms are marked (s) and the layer's (l), and z is from the slab's highest atom under the layer alone. Atoms count as bonded within 1.22 times the sum of their covalent radii plus 0.1 Å, and hollows of different stacking aren't told apart. Wavenumbers are with the slab held still, so by the reduced mass the stretch of a bond to one of its atoms is too low, by up to about half where that atom is much the lighter. The layer is held still too, so the stretch of a heavy atom's bond to one of its light atoms can be several times too low. The layer's copies are spectators, and whatever the equation names is added to them. Every structure has that same count, which stay whole on the slab but are arranged anew, and its energy is taken against the layer alone, as its own search arranged it, which needn't be the lowest way. What is added can squeeze the spectators into the rest of a small cell, which can cost more than on a wide face at this coverage. Only a metal atom that is added, bare or in a complex, may bond to spectators, and not if one of its ligands is their like. Any other bond to one counts as another species, and so as another step. Whether such a layer would form, or last at a process's temperature, isn't tested here. Each reactant and product is at its lowest found, in a cell of its own with the whole layer. But Al(CH3)2Cl* was sought by landing the free molecule, so a lower form may lie behind a barrier. A path may pass through such a form, and the values still count from the given one.", "the_layer_alone_in_rev-vdW-DF2": {"copies_by_their_bonds": {"O to 2 Al and 2 Ru": 6, "O to 2 Al": 6, "O to 3 Al and 1 Ru": 6}, "copies_under_a_slab_atom": 6, "it_rebuilds_the_face": "It moves atoms of the slab by up to about 1.1 Å."}, "search": "The learned potential PET-MAD began 18 scans and 40 guesses with the bonds half made, tried tops in 112 further arrangements of the spectators, and refined the lowest. DFT tried 1 of its lowest paths, and a lower one may exist. Moves between sites, of the spectators too, are taken to be faster than the step.", "known_errors": ["Against 15 barriers of small molecules on Ru, Rh, Ir and NiAl, derived from measurements (three are those of functionals that match molecular beams, one of them RPBE), the mean absolute error was 0.41 eV (46% of the mean size) in rev-vdW-DF2, 0.50 (55%) in r²SCAN+rVV10, 0.35 (39%) in optB88-vdW and 0.16 (18%) in RPBE. On average rev-vdW-DF2 put the 7 from the gas 0.56 eV (77%) too low, the 5 splittings on the surface 0.29 eV (31%) too low and the 3 recombinations 0.28 eV (22%) too high. In rev-vdW-DF2, 29 differences between them of over 0.2 eV (0.87 on average) were 58% off, and 86% had the right sign. So rev-vdW-DF2 missed our pass mark (0.2 eV and 25%, with differences under 50% off and 85% right in sign). RPBE met it. Trends between faces are barely tested. No measured case had a halogen, a precursor or a large ligand, or was on Mo or a silicide.", "In all 26 whole reactions that were checked against tabulated enthalpies (of metal halides, carbonyls and RuO₄), all four methods put the way from the gaseous precursor to the film too far uphill, by a mean 1.6 to 1.9 eV a molecule (47% to 57% of the mean size). Their spread doesn't show this error, and how it's shared among the steps is unknown.", "That check is of clean faces. Among spectators only two values were checked, water's binding among O on Ru and CO's barrier to burning among O on Rh (with 0.44 of a layer, against the measured 0.5), and the mean absolute error was 0.18 eV (20% of the mean size) in rev-vdW-DF2, 0.33 (37%) in r²SCAN+rVV10, 0.18 (21%) in optB88-vdW and 0.27 (30%) in RPBE. These are too few for a pass.", "A lower arrangement may exist. A fragment that is no step's reactant has seldom had such a start.", "Of 161 random states and tops on covered faces, a search twice as long from another seed found one lower by over 0.1 eV for 29 (18%), by 1.12 eV at most, and only a higher one for 25. It found one for 1 of the 2 that had none.", "In 14 random cases with no spin in the narrower cells, VASP's r²SCAN+rVV10 gave the saddles' heights over their two ends within 0.008 eV of this program's on average (1.0% of their mean size), and 0.04 eV at worst."], "outcome": "The top is a saddle that was converged on DFT's forces, with a negative curvature along its mode. DFT relaxations from its two sides gave the structures before and after it. Those could stop at 0.05 eV/Å, so either may be a shelf and no true minimum.", "top_above_the_reactants_eV": {"covered": {"rev-vdW-DF2": 0.24, "r²SCAN+rVV10": 0.27, "optB88-vdW": 0.23, "RPBE": 0.28, "range": "0.05 eV, 20% of their mean size (0.04 eV without RPBE)"}, "clean": {"rev-vdW-DF2": 0.54, "r²SCAN+rVV10": 0.67, "optB88-vdW": 0.51, "RPBE": 0.46}}, "top_above_the_free_molecule_eV": {"covered": {"rev-vdW-DF2": -2.37, "r²SCAN+rVV10": -2.67, "optB88-vdW": -2.58, "RPBE": -1.29, "range": "1.38 eV, 62% of their mean size (0.30 eV without RPBE)", "signs": "agree"}, "clean": {"rev-vdW-DF2": -1.24, "r²SCAN+rVV10": -1.28, "optB88-vdW": -1.28, "RPBE": -0.42}}, "rise_of_the_top_from_the_clean_face_eV": {"rev-vdW-DF2": -1.14, "r²SCAN+rVV10": -1.4, "optB88-vdW": -1.3, "RPBE": -0.87, "range": "0.53 eV, 45% of their mean size (0.26 eV without RPBE)", "signs": "agree"}, "rates": {"about": "By transition-state theory, at kT/h over the highest in free energy of the top and the two sides, with no tunnelling, diffusion or count of equivalent paths. Where two fragments meet, a constant is per site, and is to be multiplied by both coverages. The adsorbate's atoms vibrate harmonically on a rigid slab, with imaginary modes and those under 50 cm⁻¹ raised to that, which understates the entropy of what is loosely bound. They leave out the layer's own vibrations and the entropy of its arrangements. The products apart have no energy here, so no rise to them is counted.", "°C": [200, 300, 400], "forward": {"rev-vdW-DF2_zero_point_change_to_the_top_eV": -0.01, "rev-vdW-DF2_prefactor_over_the_top_at_300_°C_per_s": "4.5e+12", "log10_rate_constant_per_s": {"rev-vdW-DF2": [10.2, 10.6, 10.9], "r²SCAN+rVV10": [9.8, 10.3, 10.7], "optB88-vdW": [10.3, 10.7, 11.0], "RPBE": [9.7, 10.2, 10.6], "range": [0.6, 0.5, 0.4], "range_without_RPBE": [0.5, 0.4, 0.3]}}, "from_the_gas": {"about": "Of an ideal gas that is trapped at every collision, and then either leaves or takes this step, on 15 sites a nm². It assumes a free way to where the path begins, which may be a ready hole in the layer, so the real chance may be orders of magnitude lower.", "collisions_per_site_and_s_at_10_Pa": [8400.0, 7600.0, 7000.0], "log10_chance_per_collision_if_the_way_in_is_free": {"rev-vdW-DF2": [0.0, 0.0, 0.0], "r²SCAN+rVV10": [0.0, 0.0, 0.0], "optB88-vdW": [0.0, 0.0, 0.0], "RPBE": [0.0, 0.0, 0.0], "range": [0.0, 0.0, 0.0], "range_without_RPBE": [0.0, 0.0, 0.0]}}}, "in_rev-vdW-DF2": {"apart": {"Al(CH3)2Cl*": "Al to 1 Al; Cl to 1 Al; Al to a spectator's O", "Al(CH3)2*": "Al to 2 Al; Al to a spectator's O (×2)"}, "along_the_path": {"before": {"eV_against_the_top_on_the_structures_mesh": -0.23, "parting_Al1–Cl10_Å": 2.43, "bonded": "Al to 1 Al; Cl to 1 Al; Al to a spectator's O"}, "top": {"eV_against_the_top_on_the_structures_mesh": 0.0, "parting_Al1–Cl10_Å": 3.1, "bonded": "Al to 1 Al; Cl to 1 Al; Al to a spectator's O"}, "after": {"eV_against_the_top_on_the_structures_mesh": -0.71, "parting_Al1–Cl10_Å": 4.3, "bonded": "Al to 2 Al; Cl to 1 Al; Al to a spectator's O (×2)"}}, "at_the_top": {"bonds_to_the_slab_Å": {"Al1–Al(s)": [3.09], "Cl10–Al(s)": [2.19]}, "own_bonds_Å": {"Al1–C2": 1.95, "Al1–C6": 1.95}, "bader_charge_e": 0.07, "bader_charges_e": {"Al1": 2.32, "C2": -0.73, "C6": -0.72, "Cl10": -0.8}, "work_function_eV": {"the_layer_alone": 5.42, "with_it": 5.39}, "wavenumbers_cm-1": "91i 60 69 77 103 111 148 153 173 200 291 356 577 594 606 678 709 716 1186 1195 1393 1402 1405 1410 2930 2931 2987 2998 3006 3013", "to_the_nearest_spectators_Å": ["Al1–O(l) 1.79", "Al1–O(l) 2.98", "Cl10–O(l) 3.05"], "structure_Å": "Al1 0.00 0.00 2.62; C2 -0.93 1.40 3.61; H3 -1.99 1.49 3.32; H4 -0.46 2.39 3.42; H5 -0.90 1.24 4.69; C6 1.49 -1.12 3.19; H7 1.53 -2.09 2.67; H8 1.39 -1.35 4.26; H9 2.46 -0.62 3.06; Cl10 -1.63 -2.63 2.75; Al(s) 0.23 -0.96 -0.31; Al(s) -2.13 -3.00 0.65; O(l) -0.68 -0.12 0.96; O(l) 1.93 1.46 0.88; O(l) -0.30 -2.66 0.01"}}, "notes": ["Al(CH3)2Cl* is bound differently on the clean face (Al to 4 Al and 1 Ru; C to 1 Al; Cl to 1 Al), so the two faces' values are of unlike states.", "Al(CH3)2* is bound differently on the clean face (Al to 4 Al and 1 Ru; C to 1 Al), so the two faces' values are of unlike states.", "The two faces' tops are bound in unlike ways, so their difference includes a change of path."], "doubts": ["The barrier to getting through the layer from the gas has no estimate here, and may be what limits this step.", "Some of these results are doubtful; see the notes after them."], "notes_on_the_results": {"doubts": ["Al(CH3)2Cl*, with the layer, moves an atom of the slab by about 1.67 Å, so it doesn't simply lie on the face as that was cut.", "On PET-MAD 19 of 112 starts of Al(CH3)2Cl* broke up, so it may split where it reaches the slab, as most of those starts put it in a ready hole in the layer. Its state is only the lowest that stayed whole.", "Al(CH3)2*, with the layer, moves an atom of the slab by about 1.7 Å, so it doesn't simply lie on the face as that was cut.", "In rev-vdW-DF2 1 of 5 starts of Al(CH3)2* didn't stay as they were. The lowest of those moved an atom of the surface by 2.7 Å, 0.16 eV below the given state, which may be short-lived.", "The top, with the layer, moves an atom of the slab by about 1.68 Å, so it doesn't simply lie on the face as that was cut.", "The top is taken against the reactant's rearranged layer too."]}, "run_times": ["a search for a fragment's layers with the learned potential PET-MAD (109 atoms): 3,048 s on 16 vCPUs (AMD EPYC).", "anneals by molecular dynamics, and relaxations with a learned potential, and not DFT (102 atoms): 70 s on one shared H100.", "relaxations with a learned potential, and not DFT (102 atoms): 1 s on one shared H100.", "rev-vdW-DF2 relaxation of a slab in our DFT code, 2 runs (102 atoms): 47 to 150 s each on 16 vCPUs (AMD EPYC, Intel Xeon).", "rev-vdW-DF2 single point on a slab in our DFT code, with a search for lower electronic states, 6 runs (102 to 112 atoms): 36 to 1,281 s each on 16 vCPUs (AMD EPYC, Intel Xeon).", "a search for a fragment's poses with the learned potential PET-MAD (94 atoms): 673 s on 16 vCPUs (AMD EPYC).", "a search for a step's saddles with the learned potential PET-MAD, 2 runs (94 to 112 atoms): 1,490 to 1,836 s each on 16 vCPUs (AMD EPYC, Intel Xeon).", "a search for a fragment's poses among spectators with the learned potential PET-MAD (112 atoms): 2,356 s on 16 vCPUs (Intel Xeon).", "rev-vdW-DF2 search for a saddle and its ends in our DFT code, with the learned potential PET-MAD choosing the steps (112 atoms): 461 s on 16 vCPUs (AMD EPYC).", "r²SCAN+rVV10 single point on a slab in our DFT code, with a search for lower electronic states, 3 runs (102 to 112 atoms): 166 to 383 s each on 16 vCPUs (AMD EPYC, Intel Xeon).", "optB88-vdW single point on a slab in our DFT code, with a search for lower electronic states, 3 runs (102 to 112 atoms): 43 to 57 s each on 16 vCPUs (AMD EPYC).", "RPBE single point on a slab in our DFT code, with a search for lower electronic states, 3 runs (102 to 112 atoms): 38 to 57 s each on 16 vCPUs (AMD EPYC).", "rev-vdW-DF2 force constants of an adsorbate by finite differences in our DFT code, 2 runs (112 atoms): 957 to 964 s each on 16 vCPUs (Intel Xeon)."]}